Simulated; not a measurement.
{"formula": "Tl2InGaBr6", "space_group": "R-3", "property": "relaxed structure and formation energy", "method": {"name": "r²SCAN+rVV10", "program": "our DFT code"}, "notes": ["A learned potential took the relaxation's first steps, and DFT finished it. No distortion of lower symmetry was looked for, except any that an order of spins or orbitals brings, so the crystal may be unstable against one.", "The values with spin–orbit coupling rest on a further run, with no atom moved. All the others leave it out. In our tests on six compounds, our DFT code and VASP differed by 0.01 eV per atom on average in the coupling's effect on the formation energy.", "The hull is built from a list of measured and predicted phases of these elements, in the same method. Most of those were relaxed by a learned potential and then loosely by DFT, which in a few left the potential's cell as it was.", "Without spin–orbit coupling, which lowers free atoms of Tl, Pb, Bi and Po, the cohesive energy is too high.", "The formation energy is relative to hcp Tl, fcc In, α-Ga and solid Br₂.", "Our list of phases has no other structure of this formula, so none was compared.", "Without spin–orbit coupling, the gap in r²SCAN+rVV10 of a halide of Tl or Pb is typically about 10% too narrow."], "caution": "Some of these results are doubtful; see the notes after them.", "values": {"formation_energy_eV_per_atom": -0.871, "energy_above_hull_meV_per_atom": 76, "cohesive_energy_eV_per_atom": 2.8, "band_gap_eV": 1.64, "gap_is_direct": false, "least_direct_gap_eV": 2.0, "density_g_per_cm3": 5.44, "volume_Å3_per_atom": 32.76, "magnetic_order": "none", "formation_energy_with_spin_orbit_eV_per_atom": -0.832, "band_gap_with_spin_orbit_eV": 1.63, "least_direct_gap_with_spin_orbit_eV": 1.98, "dimensions_of_bonding": 3, "is_polar": false, "nearest_neighbours_Å": {"In–Br": 2.68, "Ga–Br": 2.97, "Tl–Br": 3.33}, "neighbours": {"Tl": "6 Br (3 at 3.33 and 3 at 3.50 Å) [3 more Br at 4.13 Å]", "In": "6 Br at 2.68 Å [InBr₆ octahedron]", "Ga": "6 Br at 2.97 Å [GaBr₆ octahedron, angles 81 to 99°]", "Br": "1 In at 2.68 Å, 1 Ga at 2.97 Å (In–Br–Ga 152°) and 2 Tl at 3.33 and 3.50 Å"}, "lowest_mixture_of_other_formulas": [{"formula": "TlGaBr3", "space_group": "P2_1/c", "share_of_atoms": 0.5, "formation_energy_eV_per_atom": -0.938, "structure_is_from": "Alexandria"}, {"formula": "TlInBr3", "space_group": "P-3", "share_of_atoms": 0.5, "formation_energy_eV_per_atom": -0.956, "structure_is_by_analogy": true}], "energy_above_that_mixture_meV_per_atom": 76}, "structure": {"cell": {"a": 7.979, "c": 17.825}, "sites": [["Tl", "6c", 0, 0, 0.2393], ["In", "3a", 0, 0, 0], ["Ga", "3b", 0, 0, 0.5], ["Br", "18f", 0.0302, 0.431, 0.753]], "relaxed_in": "r²SCAN+rVV10", "before_relaxation": {"source": "a calculated one from the Alexandria database", "space_group": "R3", "cell": {"a": 7.921, "c": 19.828}, "sites": [["Tl", "3a", 0, 0, 0], ["Tl", "3a", 0, 0, 0.4942], ["In", "3a", 0, 0, 0.7099], ["Ga", "3a", 0, 0, 0.2166], ["Br", "9b", 0.0159, 0.4282, 0.4517], ["Br", "9b", 0.0973, 0.7366, 0.2921]]}}, "notes_on_the_results": {"notes": ["The crystal's relaxation moved far from the starting structure.", "The crystal's relaxation began in space group R3 with 10 atoms in the primitive cell, and ended within 0.03 Å of the higher symmetry of space group R-3.", "Through its 6 Br, Tl shares a face with 1 In, edges with 3 Tl and 3 Ga, and corners with 3 In. Through its 6 Br, In shares faces with 2 Tl, and corners with 6 Tl and 6 Ga. Through its 6 Br, Ga shares edges with 6 Tl, and corners with 6 In.", "No moments survive from a start with parallel spins.", "The band gap is indirect, from the zone-boundary point k = (0, 0.5, 1) to the zone-boundary point k = (0.5, 0, 0.5). The least direct gap lies at the zone-boundary point k = (0.5, 0, 0.5). Here k is in the reciprocal axes of the conventional cell."], "on_the_method": {"known_error": "On compounds with a large volume per atom in our tests, it missed measured formation enthalpies by 0.06 eV per atom and volumes by 1.7% on average. Its competing phases and elements may have used any of our builds. Put on one zero, their energies agreed within 0.13 meV per atom in nine of ten, but about one magnetic run in fifty ended in another state."}}, "run_times": {"relaxation_and_ground_state": ["The learned potential PET-MAD, first guess at the structure, which DFT may not use (10 atoms): 14 s on 4 vCPUs (AMD EPYC).", "Our DFT code, r²SCAN+rVV10 single point, 2 runs (10 atoms, 3×3×3 k-mesh): 13 s and 25 s (spin-polarised) on 4 vCPUs (Intel Xeon).", "Our DFT code, r²SCAN+rVV10 relaxation, 2 runs (10 atoms, 3×3×3 k-mesh): 16 s (2 steps) and 64 s (11 steps) on 4 vCPUs (Intel Xeon).", "Our DFT code, r²SCAN+rVV10 relaxation (10 atoms, 5×5×5 k-mesh, 2 steps): 14 s on 16 vCPUs (Intel Xeon).", "Our DFT code, r²SCAN+rVV10 single point with band energies, 2 runs (10 atoms, 3×3×3 k-mesh): 11 s (bands at 48 k-points) and 11 s (bands at 45 k-points) on 16 vCPUs (Intel Xeon).", "Our DFT code, r²SCAN+rVV10+SOC single point with band energies (10 atoms, 3×3×3 k-mesh, bands at 10 k-points): 12 s on 16 vCPUs (Intel Xeon).", "Together these used 22 vCPU-minutes."]}}